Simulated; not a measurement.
{"formula": "Ca2HfTiO6", "space_group": "P2_1/c", "property": "dielectric response", "method": {"name": "r²SCAN perturbation theory, at 0 K", "program": "dft", "known_error": "In our tests against measurements, in r²SCAN, electronic permittivities under 5, in transition metals' compounds, were typically 10% off (4 crystals), and static ones over 40 were from 6 to 130% too high, the largest worst (8, mostly measured at room temperature)."}, "notes": ["The indices and the reflectance, at normal incidence, hold well below the gap and above the vibrations, and the polarisability is by Clausius and Mossotti's relation. A single permittivity is a mean over directions, and the single index and the reflectance follow from the mean electronic permittivity. The principal indices are listed lowest first, and the birefringence is their spread.", "Tensors have x along a and y in the plane of a and b, and a Born tensor is that of the atom at its site's listed position, with a row for each direction of the field. An element's sites are numbered in the structure's order.", "The listed frequencies are harmonic, at Γ and transverse, with each degenerate set given once. Stability away from Γ wasn't calculated.", "The values leave out spin–orbit coupling.", "The remaining notes are on the crystal's structure and ground state.", "In a wide-gap oxide of Ti, V, Nb, Ta, Mo or W, the gap in r²SCAN is typically 0 to 15% below the measured edge of absorption, by our tests."], "caution": "Some of these results are doubtful; see the notes after them.", "values": {"static_permittivity": 49.7, "electronic_permittivity": 4.76, "ionic_permittivity": 45.0, "refractive_index": 2.18, "principal_refractive_indices": [2.174, 2.179, 2.191], "birefringence": 0.017, "reflectance_below_the_gap": 0.138, "electronic_polarisability_Å3_per_formula_unit": 15.8, "static_permittivity_tensor": [[46.4, 0, 0.9], [0, 47.2, 0], [0.9, 0, 55.5]], "electronic_permittivity_tensor": [[4.74, 0, -0.01], [0, 4.8, 0], [-0.01, 0, 4.73]], "born_charges_e": [{"site": "Ca", "mean": 2.42, "tensor": [[2.46, -0.13, -0.04], [-0.17, 2.41, 0.03], [0.02, 0.05, 2.37]]}, {"site": "Hf", "mean": 6.04, "tensor": [[5.99, -0.54, 0.76], [0.4, 6.11, 0.07], [-0.58, 0.26, 6.03]]}, {"site": "Ti", "mean": 6.17, "tensor": [[6.11, -0.43, -0.6], [0.3, 6.23, -0.09], [0.45, -0.21, 6.15]]}, {"site": "O1", "mean": -2.84, "tensor": [[-2.02, 0, -0.14], [-0.14, -1.79, 0.04], [-0.11, 0.03, -4.73]]}, {"site": "O2", "mean": -2.84, "tensor": [[-3.33, 1.42, 0.06], [1.43, -3.32, 0.04], [0.09, 0.04, -1.87]]}, {"site": "O3", "mean": -2.84, "tensor": [[-3.16, -1.38, 0.04], [-1.45, -3.47, 0.15], [0.07, 0.17, -1.87]]}], "infrared_active_frequencies_cm-1": [94, 100, 120, 139, 142, 148, 161, 179, 184, 185, 200, 202, 213, 246, 271, 281, 282, 287, 309, 328, 348, 351, 358, 374, 434, 435, 467, 486, 508, 515, 517, 520, 535], "permittivity_that_each_adds": [0.62, 2.25, 0.01, 2.99, 1.76, 6.48, 0.76, 6.46, 5.26, 4.86, 1.24, 3.05, 0.7, 1.58, 0.51, 0.59, 0.0, 1.16, 0.63, 0.21, 1.06, 0.38, 1.07, 0.03, 0.02, 0.04, 0.0, 0.01, 0.15, 0.31, 0.0, 0.46, 0.33], "other_optical_frequencies_cm-1": [151, 176, 188, 190, 197, 208, 231, 233, 258, 296, 325, 354, 358, 368, 446, 450, 455, 484, 546, 548, 556, 741, 774, 802], "highest_polar_longitudinal_frequency_cm-1": 744}, "structure": {"cell": {"a": 5.458, "b": 5.6, "c": 9.501, "beta": 124.85}, "sites": [["Ca", "4e", 0.2618, 0.0479, 0.7501], ["Hf", "2a", 0, 0, 0], ["Ti", "2d", 0.5, 0, 0.5], ["O", "4e", 0.1656, 0.0288, 0.2572], ["O", "4e", 0.2587, 0.6991, 0.0477], ["O", "4e", 0.3524, 0.2117, 0.0489]], "relaxed_in": "r²SCAN", "starting_structure": "a calculated one from the Alexandria database"}, "ground_state": {"method": "r²SCAN", "program": "dft", "energy_above_hull_meV_per_atom": 12, "magnetic_order": "none"}, "notes_on_the_results": {"notes": ["The k-mesh may be coarse for the vibrations. It wasn't refined further, since a small error in their forces would change the static permittivity by under 4%.", "Of the 45.0 that the ions add to the mean permittivity, 6.48 comes from the vibration at 148 cm⁻¹ (kinetic energy 47% O, 33% Ca and 14% Ti), 6.46 from that at 179 cm⁻¹ (37% Hf, 35% O, 18% Ca and 11% Ti) and 5.26 from that at 184 cm⁻¹ (34% O, 30% Hf and 27% Ca). The lowest vibration that adds 0.1 or more is at 94 cm⁻¹ (71% Hf and 12% O), and adds 0.62. The polar vibrations' mean frequency, weighted by what each adds and taken over inverse squares, is 169 cm⁻¹.", "The lowest optical vibration's kinetic energy is 71% Hf and 12% O, and the highest one's 100% O.", "The structure's symmetry forbids piezoelectricity."]}, "run_times": {"this_property": ["r²SCAN DFPT Γ-point phonons, permittivity and Born charges with their ground state (20 atoms, 36 k-points, further k-points of its own for the field's response): 70 s on 16 vCPUs (Intel Xeon)."]}}